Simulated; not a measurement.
{"formula": "ZrCo2Zn20", "space_group": "Fd-3m", "property": "orbital make-up of the electronic states", "method": {"name": "r²SCAN, with Löwdin's projections of the states", "program": "our DFT code", "known_error": "In our tests on 61 crystals, our DFT code and VASP agreed within 0.05 eV on a centre and 1 point on a share nine times in ten, but another choice of orbitals often changes a share by 10 to 60% of itself, and typically moves a centre by 0.1 eV, or by 0.3 for an early metal's d and 0.7 for a metal's p."}, "notes": ["Our DFT code projects the states on free atoms' orbitals, made orthogonal by Löwdin's method, and our own script averages over energy, so counts and shares are approximate.", "A shell's centre is the mean energy of the middle 80% of its filled states, over all its element's atoms, and its marks are the means around their 10% and 90% points. Its count includes its share of the bonds, so a formally empty shell has one too.", "In our tests against measurement (in arXiv:1505.05245 and arXiv:2007.11150), r²SCAN put the d states of Zn and Cd 1.6 to 3.2 eV too high.", "Energies are from the Fermi level, and states are counted down to −12 eV, or −17 for Zr 4d and Zn 3d. A shell may have gaps between its marks, so its centre is a mean and needn't be a level. Weight in a distant band can pull a mark far out, and the centre too.", "Densities of states are of both spins, and are converged to about 5%, except beside narrow peaks and in dips. Those at the Fermi level are averaged over about 0.1 eV, so beside a steep edge they take in its tail."], "caution": "Some of these results are doubtful; see the notes after them.", "values": {"filled_shells": {"Zr 4d": {"electrons_per_atom": 4.1, "centre_eV": -1.93, "lower_mark_eV": -5.9, "upper_mark_eV": -0.6}, "Co 3d": {"electrons_per_atom": 8.3, "centre_eV": -1.65, "lower_mark_eV": -3.1, "upper_mark_eV": -0.7}, "Zn 3d": {"electrons_per_atom": 10.0, "centre_eV": -7.69, "lower_mark_eV": -8.4, "upper_mark_eV": -7.1}}, "states_at_the_fermi_level_per_eV_per_atom": 0.27, "mean_states_per_eV_per_atom_in_ranges_from_the_fermi_level": {"−1.5 to 0 eV": 0.38, "−0.3 to 0 eV": 0.27, "0 to 0.3 eV": 0.25, "0 to 1.5 eV": 0.24}, "shares_at_the_fermi_level_percent": {"Co 3d": 29, "Zr 4d": 13, "Zn 3d": 2, "the rest": 56}, "states_at_the_fermi_level_per_eV_per_atom_of_its_element": {"Zr 4d": 0.78, "Co 3d": 0.9, "Zn 3d": 0.006}}, "structure": {"origin_choice": 2, "cell": {"a": 13.699}, "sites": [["Zr", "8a", 0.125, 0.125, 0.125], ["Co", "16d", 0.5, 0.5, 0.5], ["Zn", "16c", 0, 0, 0], ["Zn", "48f", 0.4885, 0.125, 0.125], ["Zn", "96g", 0.0595, 0.0595, 0.3246]], "relaxed_in": "r²SCAN", "starting_structure": "a calculated one from the Materials Project"}, "ground_state": {"method": "r²SCAN", "program": "our DFT code", "energy_above_hull_meV_per_atom": 0, "magnetic_order": "none"}, "notes_on_the_results": {"notes": ["Within 1.5 eV of the Fermi level the density of states, per eV and atom and averaged over about 0.1 eV, is highest (1.13) at the lower end of that range. Within 1.5 eV of the Fermi level it is lowest (0.12) at +1.25 eV.", "The rest of the states lies in shells that aren't named, such as most elements' outer s, or in no orbital, as between the atoms. At the Fermi level it is so large that the named shells are a poor description. Most metals' empty p shells aren't projected on, so their neighbours' counts and shares take in part of that weight."]}, "run_times": {"this_property": ["Our DFT code, r²SCAN single point with density of states (46 atoms, 5×5×5 k-mesh, 9×9×9 k-mesh for the density of states): 86 s on 16 vCPUs (AMD EPYC)."]}}